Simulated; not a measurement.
{"formula": "CoMoF6", "space_group": "R-3", "property": "effective masses", "method": {"name": "r²SCAN+U without spin–orbit coupling or phonons, as the bare bands' conductivity masses, averaged over each edge's carriers at 300 K", "program": "The DFT code and BoltzTraP2 26.3.1"}, "notes": ["A carrier's mass is the harmonic mean over directions.", "The distance to the next band is the least at one k-point, among the states within 0.1 eV of the edge.", "A density-of-states mass is that of one band with both spins which would hold as many carriers.", "The moments are held in their order, which a real crystal may have lost at 300 K. Another order, even of nearly the same energy, can halve or double a heavy mass.", "These masses can depend strongly on the U, and with the same U two codes differed by a quarter in one of our tests. Real carriers in such a crystal may hop as small polarons, which are left out.", "The remaining notes are on the crystal's structure and ground state.", "The gap in r²SCAN+U may be too narrow, but a U on Mo or W can also open a gap in a crystal that is really a metal.", "r²SCAN+U can choose the wrong magnetic order, or give one to a crystal that really has none."], "caution": "Some of these results are doubtful; see the notes after them.", "structure": {"cell": {"a": 5.131, "c": 14.027}, "sites": [["Co", "3a", 0, 0, 0], ["Mo", "3b", 0, 0, 0.5], ["F", "18f", 0.0103, 0.3758, 0.2501]], "relaxed_in": "r²SCAN+U (U = 2.3 eV on Co and 2.7 eV on Mo)", "starting_structure": "a guess, made by putting other elements into another crystal's structure, and relaxing or resizing it with learned potentials"}, "values": {"electron_mass_mₑ": 7.9, "electron_masses_by_direction_mₑ": {"in the ab plane": 11, "along c": 5.2}, "electron_density_of_states_mass_mₑ": 4.2, "effective_density_of_conduction_states_at_300_K_per_cm3": 2.2e+20, "conduction_bottom_at": "Γ", "distance_to_the_next_conduction_band_of_its_spin_eV": 1.85, "distance_to_the_conduction_bottom_of_the_other_spin_eV": 1.26, "hole_mass_mₑ": 4.5, "hole_masses_by_direction_mₑ": {"in the ab plane": 4.3, "along c": 5.0}, "hole_density_of_states_mass_mₑ": 4.8, "effective_density_of_valence_states_at_300_K_per_cm3": 2.6e+20, "valence_top_at": "Γ", "distance_to_the_next_valence_band_of_its_spin_eV": 0.0, "distance_to_the_valence_top_of_the_other_spin_eV": 1.61}, "ground_state": {"method": "r²SCAN+U", "program": "dft", "energy_above_hull_meV_per_atom": 0, "magnetic_order": "ferrimagnetic", "kind_of_order_is_decided_in_this_method": false}, "notes_on_the_results": {"notes": ["Two bands of one spin meet at the valence top, to within 5 meV.", "The remaining notes are on the crystal's structure and ground state.", "The magnetic order is undecided, since a last start reached a state below the one that is given, and no other orders were tried there.", "Relaxed from bonds that are long and short in turn from ion to ion, which the starting structure's symmetry forbids, the crystal reaches a state with opposed spins that lies 6.7 meV per Co or Mo atom below the state that is given, with a gap of about 1.7 eV. That shifts atoms by up to 0.05 Å, and the gain includes any tilts or other moves that come with it. So it would distort, and the values are the undistorted crystal's."], "on_the_method": {"known_error": "We have no test on magnets or on bands as narrow as its electrons' and holes', whose masses depend strongly on the functional and the U, and whose real carriers often hop as small polarons."}}, "run_times": {"this_property": ["r²SCAN+U single point with band energies, 4 runs (8 atoms, 432 k-points, spin-polarised): from 9 s (bands at 78 k-points) to 13 s (bands at 320 k-points) on 16 vCPUs (AMD EPYC), summing to 44 s.", "BoltzTraP2, band interpolation and Boltzmann transport (8 atoms, 3 bands, 305 irreducible k-points): 4 s on 4 vCPUs (AMD EPYC).", "Together these used 12 vCPU-minutes."]}}